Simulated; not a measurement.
{"material": "LaPt₅ on AlGaN₂(0001)", "family": "contacts to nitride semiconductors", "design": {"semiconductor": "AlGaN2", "face": "(0001)", "contact": "LaPt5"}, "name": "LaPt₅ on AlGaN₂(0001)", "semiconductor": "AlGaN2", "semiconductor_face": "(0001)", "contact": "LaPt5", "contact_structure": "relaxed from COD 1523073", "contact_space_group": "P6/mmm", "spin": "none, so any magnetic order is left out", "terminating_element": null, "segregated_element": null, "method": "Periodic cells of alternating semiconductor and contact, each with two interfaces and its own orientation of the contact, which takes the strain. The learned potential PET-MAD chose each cell's endings and arrangement. Our DFT code then relaxed all but the semiconductor's middle in r²SCAN (PAW, 480 eV). A barrier joins r²SCAN's Fermi level to the bulk's HSE06 band edges through the electrostatic potential in that middle, with spin–orbit coupling in the valence edge. It is the named face's, and the interface energy is the mean of that face's and the opposite one's. The interface energy is against the bulk semiconductor and the strained contact, whose strain energy is the learned potential's, at the chemical potentials given, which are in the middle of any range that is left free, and against the pure element for any added atoms. That with no reservoir has each cell at the potentials that favour it least, of those that the two crystals allow with the difference between the two mixed elements held as given. A relaxation has settled once its forces are under 0.12 eV/Å and the next step promises under 0.03 eV, or once they are under 0.35 eV/Å and two steps have gained under 0.03 eV.", "check_against_measurements": {"summary": "This method failed its comparison with measurements on such contacts. Against published electron barriers of 13 contacts on GaN and AlN, it was 1.16 eV off (root mean square), though studies of n-type and p-type layers differ by more than that among themselves. Within one study, the difference between two contacts was 1.00 eV off, which is worse than the 0.42 eV of predicting none. AlGaN₂, BN, most compounds and interface energies are unchecked. That comparison came before the search was made to favour stoichiometric faces, and a rerun of most of its cases was still worse than predicting none. The calculated gaps of GaN and AlN are 3.15 and 5.61 eV, against a measured 3.43 (Liu et al., MRS Proceedings) and 6.02 (Physical Review B 82, 075208, 2010). So these values are this method's, and aren't known to be a real contact's.", "properties": {}}, "notes": ["with one cell, the barrier is that of the arrangement found, and another search could give a different one", "across this face the ordered alloy is a stack of pure planes, and each face is tried with only three of its four endings, so which parent compound's layer the contact meets, and a surplus of up to a plane, needn't be a preference", "on this polar face the barrier is rough, as the potential's slope in the semiconductor's middle is followed in a straight line to the face", "every interface is clean and at 0 K; the search lets the outer 3 to 4 Å of each crystal mix, which for a reactive metal can take up most or all of the contact, as that may be only 11 Å thick", "the search is short and can miss the lowest arrangement, and the barriers have no image lowering or band bending", "the k-mesh is shifted to leave out the zone's centre, so states at a band's very edge aren't sampled; a negative barrier means that the Fermi level lies in the band, and its size is rough", "VASP supplied the band edges' small steps from the k-mesh to the true extrema, and the spin–orbit shift", "the two mixed elements' chemical potentials differ as the energies of formation of AlN and GaN do, or as nearly as the contact allows", "in choosing the cells, any more or less N than a stoichiometric face has was priced at whichever end of the semiconductor's range of chemical potentials favours it least", "AlGaN₂ is an ordered crystal, which stands for the alloy with equal parts", "the search could add or remove outer atoms, so the element that meets the contact needn't be the one that usually ends this face"], "electron_barrier_eV": 2.1, "hole_barrier_eV": 2.08, "hse06_band_gap_eV": 4.18, "interface_energy_J_per_m2": 1.04, "interface_energy_with_no_reservoir_J_per_m2": 1.51, "values_are": "means over the cells", "cells_without_a_result": 0, "barrier_standard_error_eV": 0.27, "barrier_standard_error_is": "from the 0.27 eV by which such a contact's cells usually scatter", "chemical_potentials_against_the_elements_eV": {"Al": -2.6, "Ga": -0.65, "N": -0.65, "La": -2.51, "Pt": -0.5}, "cells": [{"contact_face": "(0001)", "contact_strains_percent": [0.4, 0.4], "area_angstrom2": 25.7, "formula": "Al12Ga15La4N27Pt17", "electron_barrier_eV": 2.1, "hole_barrier_eV": 2.08, "interface_energy_J_per_m2": 1.04, "rough_electron_barrier_at_the_opposite_face_eV": 2.75, "k_mesh": [6, 6, 1], "largest_force_eV_per_angstrom": 0.089, "relaxation_settled": true, "thickest_mixed_layer_angstrom": 0.0, "contact_atoms": 21, "contact_atoms_over_3.6_angstrom_from_the_semiconductors": 15, "structure_from_the_learned_potential": {"lattice_angstrom": [[0.0, 5.448, 0.0], [-4.718, -2.724, 0.0], [-0.018, 0.011, 38.592]], "species": ["Pt", "Pt", "Pt", "La", "Pt", "Pt", "N", "N", "N", "Ga", "Ga", "Ga", "N", "N", "N", "Al", "Al", "Al", "N", "N", "N", "Ga", "Ga", "Ga", "N", "N", "N", "Al", "Al", "Al", "N", "N", "N", "Ga", "Ga", "Ga", "N", "N", "N", "Al", "Al", "Al", "N", "N", "N", "Ga", "Ga", "Ga", "N", "N", "N", "Al", "Al", "Al", "N", "N", "N", "Ga", "Ga", "Ga", "Pt", "Pt", "La", "Pt", "Pt", "Pt", "La", "Pt", "Pt", "Pt", "Pt", "Pt", "La", "Pt", "Pt"], "cartesian_positions_angstrom": [[-3.927, -1.365, -14.781], [-3.921, 1.359, -14.781], [-1.565, -0.014, -14.78], [-1.568, 2.722, -12.854], [0.003, -0.0, -12.553], [-3.142, -0.002, -12.553], [0.0, 5.446, -10.502], [-3.145, -0.002, -10.502], [-1.573, 2.722, -10.473], [-1.572, 4.524, -9.859], [-3.133, 1.821, -9.859], [-0.012, 1.821, -9.859], [-1.573, -0.901, -7.89], [-4.71, -0.913, -7.89], [-3.153, 1.81, -7.89], [-1.573, 2.723, -7.334], [-3.145, -0.001, -7.315], [-0.0, -0.001, -7.315], [-3.147, 0.0, -5.421], [-0.001, -0.0, -5.421], [-1.574, 2.724, -5.432], [-4.721, -0.907, -4.762], [-1.574, 4.538, -4.762], [-3.144, 1.817, -4.762], [-4.718, -0.908, -2.798], [-1.573, 4.54, -2.798], [-3.145, 1.816, -2.798], [-3.145, 0.0, -2.226], [0.0, 0.0, -2.226], [-1.573, 2.724, -2.226], [-3.145, 0.0, -0.334], [0.0, 0.0, -0.334], [-1.573, 2.724, -0.334], [-4.718, -0.908, 0.334], [-1.573, 4.54, 0.334], [-3.145, 1.816, 0.334], [-4.718, -0.908, 2.3], [-1.573, 4.54, 2.3], [-3.145, 1.816, 2.3], [-3.145, 0.0, 2.872], [0.0, 0.0, 2.872], [-1.573, 2.724, 2.872], [-3.147, 0.001, 4.777], [-0.001, 0.001, 4.777], [-1.574, 2.725, 4.757], [-4.73, -0.901, 5.427], [-1.574, 4.529, 5.427], [-3.136, 1.823, 5.427], [-0.021, 1.829, 7.397], [-1.572, 4.517, 7.397], [-3.125, 1.828, 7.397], [-3.146, 0.0, 7.91], [-4.718, -2.723, 7.911], [-1.573, 2.725, 8.049], [-3.148, -0.002, 9.778], [-4.718, -2.723, 9.778], [-1.576, 2.726, 10.071], [-3.242, 1.76, 10.581], [-1.573, -0.795, 10.581], [-4.627, -0.961, 10.585], [-3.159, 0.017, 12.681], [-0.021, 0.016, 12.683], [-1.59, 2.736, 13.249], [-3.93, -1.36, 14.986], [-3.956, 1.362, 14.987], [-1.583, 0.018, 14.987], [-1.585, 2.736, 17.338], [-3.152, 0.01, 17.204], [-4.726, -2.712, 17.204], [-3.943, 1.366, 19.41], [-3.938, -1.356, 19.41], [-1.58, 0.005, 19.41], [-1.586, 2.735, 21.565], [-3.153, 0.01, 21.614], [-4.728, -2.713, 21.614]]}, "structure_relaxed_in_r2scan": {"lattice_angstrom": [[0.0, 5.448, 0.0], [-4.718, -2.724, 0.0], [-0.011, 0.009, 38.567]], "species": ["Pt", "Pt", "Pt", "La", "Pt", "Pt", "N", "N", "N", "Ga", "Ga", "Ga", "N", "N", "N", "Al", "Al", "Al", "N", "N", "N", "Ga", "Ga", "Ga", "N", "N", "N", "Al", "Al", "Al", "N", "N", "N", "Ga", "Ga", "Ga", "N", "N", "N", "Al", "Al", "Al", "N", "N", "N", "Ga", "Ga", "Ga", "N", "N", "N", "Al", "Al", "Al", "N", "N", "N", "Ga", "Ga", "Ga", "Pt", "Pt", "La", "Pt", "Pt", "Pt", "La", "Pt", "Pt", "Pt", "Pt", "Pt", "La", "Pt", "Pt"], "cartesian_positions_angstrom": [[-3.928, -1.363, -14.791], [-3.93, 1.36, -14.782], [-1.57, 0.001, -14.782], [-1.568, 2.721, -12.844], [0.014, 0.012, -12.56], [-3.15, -0.018, -12.56], [0.002, 5.446, -10.499], [-3.144, -0.002, -10.499], [-1.571, 2.722, -10.483], [-1.57, 4.532, -9.861], [-3.138, 1.817, -9.861], [-0.004, 1.817, -9.86], [-1.572, -0.904, -7.886], [-4.713, -0.911, -7.885], [-3.15, 1.813, -7.886], [-1.572, 2.723, -7.328], [-3.145, -0.001, -7.315], [0.0, -0.001, -7.314], [-3.145, -0.0, -5.418], [0.0, -0.0, -5.418], [-1.573, 2.724, -5.425], [-4.719, -0.908, -4.764], [-1.573, 4.539, -4.764], [-3.144, 1.816, -4.764], [-4.718, -0.908, -2.798], [-1.573, 4.54, -2.798], [-3.145, 1.816, -2.798], [-3.145, 0.0, -2.226], [0.0, 0.0, -2.226], [-1.573, 2.724, -2.226], [-3.145, 0.0, -0.334], [0.0, 0.0, -0.334], [-1.573, 2.724, -0.334], [-4.718, -0.908, 0.334], [-1.573, 4.54, 0.334], [-3.145, 1.816, 0.334], [-4.718, -0.908, 2.3], [-1.573, 4.54, 2.3], [-3.145, 1.816, 2.3], [-3.145, 0.0, 2.872], [0.0, 0.0, 2.872], [-1.573, 2.724, 2.872], [-3.146, 0.0, 4.775], [-0.0, 0.0, 4.775], [-1.573, 2.725, 4.753], [-4.73, -0.901, 5.428], [-1.573, 4.527, 5.428], [-3.134, 1.823, 5.428], [-0.022, 1.83, 7.39], [-1.573, 4.516, 7.39], [-3.124, 1.829, 7.39], [-3.146, 0.001, 7.915], [-4.718, -2.723, 7.915], [-1.573, 2.725, 8.059], [-3.146, 0.0, 9.769], [-4.718, -2.722, 9.77], [-1.574, 2.726, 10.074], [-3.244, 1.76, 10.598], [-1.572, -0.793, 10.598], [-4.621, -0.963, 10.602], [-3.157, 0.01, 12.683], [-0.013, 0.007, 12.683], [-1.582, 2.731, 13.291], [-3.916, -1.369, 14.98], [-3.964, 1.355, 14.987], [-1.581, 0.036, 14.987], [-1.58, 2.73, 17.377], [-3.154, 0.003, 17.201], [-4.725, -2.717, 17.201], [-3.937, 1.37, 19.403], [-3.941, -1.354, 19.406], [-1.58, 0.006, 19.403], [-1.583, 2.733, 21.618], [-3.151, 0.015, 21.585], [-4.732, -2.724, 21.584]]}}], "notes_on_the_results": {"notes": ["the search could add or remove atoms at the chemical potentials given, as if from a reservoir, and the interface energy includes what that gained; had the two crystals been their only source, with pure elements left over or the alloy's proportions shifted, the same cells would give 1.51 J/m², or less if those elements reacted in turn"]}, "run_times": ["structure search with the learned potential PET-MAD (75 atoms): 416 s on 16 vCPUs (AMD EPYC).", "r²SCAN relaxation in our DFT code (75 atoms): 181 s on 16 vCPUs (Intel Xeon).", "r²SCAN single point in our DFT code (75 atoms): 154 s on 16 vCPUs (AMD EPYC)."]}